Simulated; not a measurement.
{"title": "Later ligand exchange, on amorphous SiO₂ with 4.1 OH per nm²: first Zr(NEt₂)₄ binds at O–H and loses NEt₂ as HNEt₂; and in this step the grafted group loses NEt₂ as HNEt₂ to another O–H", "sort": "later ligand exchange", "process": "Steps of this sort occur in a precursor's half-cycle of atomic layer deposition. These molecules and this surface are one of many combinations that were calculated for comparison, and need not be a working process.", "equation": "O–H* + O–Zr(NEt₂)₃* → (O)₂Zr(NEt₂)₂* + HNEt₂", "notation": "A star marks what is bound to the surface. The atoms before a grafted atom count the surface's hydrogens that its ligands have taken, and it may be bonded to more. NEt₂ is diethylamido.", "surface": "amorphous SiO₂ with 4.1 OH per nm², carrying the product of O–H* + Zr(NEt₂)₄ → O–Zr(NEt₂)₃* + HNEt₂. Its Zr atom is bonded to one O of the face's own", "molecules": ["Zr(NEt₂)₄, tetrakis(diethylamido)zirconium", "HNEt₂, diethylamine"], "series": [{"series": "on several surfaces: first Zr(NEt₂)₄ binds at X–H and loses NEt₂ as HNEt₂; and in this step the grafted group loses NEt₂ as HNEt₂ to another X–H", "what_changes": "the surface", "here": "amorphous SiO₂ with 4.1 OH per nm²"}, {"series": "on amorphous SiO₂ with 4.1 OH per nm²: first M(NEt₂)₄ binds at O–H and loses NEt₂ as HNEt₂; and in this step the grafted group loses NEt₂ as HNEt₂ to another O–H", "what_changes": "the central atom M", "here": "Zr"}, {"series": "on amorphous SiO₂ with 4.1 OH per nm²: first ZrL₄ binds at O–H and loses L as HL; and in this step the grafted group loses L as HL to another O–H", "what_changes": "the ligand L", "here": "NEt₂"}], "method": {"slab": "The slab was cut from a glass that the learned potential PET-MAD-S 1.6 quenched from the melt, and that r²SCAN+rVV10 relaxed to zero stress. Its lower part is held, and the cut bonds there are capped with H or OH. That potential chose which silanols to condense, and annealed the top, and r²SCAN+rVV10 then chose among several forms. This is one patch of 1.5 nm² of one glass, whose sites differ from each other and from other patches'. It has strained small rings, and hollows about 5 Å deep. The first exchange was kept to silanols with another Si's within 3.2 Å, so that a second is in reach. For this record DFT relaxed all but the 34 held atoms of the slab's 146 (ZrSi₂₉C₁₂H₄₁N₃O₆₀), in a periodic cell of 12.05 by 12.04 Å at 91° (1.45 nm²) that is 30 Å high. Any DFT that went into making the slab beforehand, as for its lattice constants, was done in our DFT code, another plane-wave PAW code.", "dft": "Plane-wave PAW DFT in VASP 6.6.1, with a cutoff of 500 eV, the Γ point alone, Gaussian smearing of 0.01 eV and a dipole correction. Each gas is one molecule in a box, at the same cutoff. The PAW datasets are VASP's C_GW_new, H_GW, N_GW_new, O_GW_new, Si and Zr_sv_GW, whose projectors are applied in real space on slabs. Structures were converged on r²SCAN+rVV10's own forces, to 0.03 eV/Å unless a doubt says otherwise, by our optimiser, in which a learned potential only chooses the next point. Each energy is then a single point from a fresh start, with its total moment held at a whole number. Where a closed shell on a slab had orbitals that polarise easily, or a narrow gap, a start with opposed moments was tried too, and a triplet if that won, if the gap was narrow or, in r²SCAN+rVV10, if one atom had filled and empty levels close together. A molecule with a small gap was tried at other total moments. Other methods began from r²SCAN+rVV10's moments, and on a slab kept an open shell's total. The lowest state is given, and that search can miss a lower one. The values in HSE06-D3(BJ), rev-vdW-DF2 and RPBE are such single points on r²SCAN+rVV10's structures, and not those methods' own minima or saddles. RPBE has no dispersion term, so can put a state that dispersion binds, as it does a large adsorbed molecule, far too high. Short launches in RPBE start each run, seed its spins, and print the charges of r²SCAN+rVV10's orbitals, which they then hold still. Their energies and forces, of which VASP can warn, aren't used.", "search": "Paths were searched with the potential PET-MAD (PET-MAD-S 1.6, learned from r²SCAN without spin), with D3(BJ) added. From 6 choices of reacting atoms it relaxed 224 poses with the bonds half made, tried to climb from 32 of them to saddles, and drove the bonds from 20 other starts, and found 49 paths, repeats included. A second learned potential made 192 further searches for saddles. The path that is given began as the second potential's proposal. 6 of the lowest paths were then tried in DFT. The record gives one that runs downhill from the gas if there is one, and otherwise the lowest, preferring those without side reactions. Each saddle has a negative curvature in DFT, and was followed down on both sides. A lower path, or another reaction altogether, may exist.", "clusters": "A value “on a cluster” is the slab's in HSE06-D3(BJ), plus the named method's less HSE06-D3(BJ)'s on C10H31N3O2SiZr, which is cut from each structure around the reacting atoms, with H on its 5 cut bonds. A gas is its own cluster. Those runs are PySCF's, all-electron and scalar-relativistic (X2C), with density fitting and no counterpoise correction. The functionals are in x2c-TZVPPall with added diffuse functions, and the VV10 and rVV10 terms are evaluated on densities that were converged without them. Whatever the cluster leaves out, such as most of a molecule's binding by dispersion, stays the hybrid's. In six other cases, ωB97M-V's values on a cluster lay a mean 0.07 eV (6%) from its values on the whole slab in our DFT code, mostly binding more, and 0.19 eV (25%) for one adsorption.", "zero_point_terms": "They are harmonic, from the vibrations of 19 atoms at and around the reacting bonds, with all the others held. Each is for r²SCAN+rVV10's own states, and needn't suit a method whose value is between others. DFT's are from central differences of 0.03 Å, which soften the turning of an X–H, so that a free H₂'s or HF's reads up to about 200i cm⁻¹. "}, "known_errors": ["This sort of step missed our check against measurements. Against 4 measured apparent activation energies, of silanes with silica's OH and of water with Al–CH₃, with zero-point terms added, r²SCAN+rVV10 was off by 0.27 eV on average (31% of their mean size), and too low in 2. On the same structures the error was 0.26 eV (30%) in HSE06-D3(BJ), 0.28 eV (33%) in rev-vdW-DF2, 0.48 eV (56%) in RPBE. Of 5 differences over 0.3 eV between those cases, r²SCAN+rVV10 had the right sign in 3, and was off by 0.45 eV (55%) on average. One reference was measured in supercritical CO₂, and one is our slope through two measured rates. No barrier of a metal precursor, or on a nitride, was checked. As a rough test of energies, one molecule's ligand exchanges in r²SCAN+rVV10 released this share of a whole cycle's measured heat, which includes the film's condensation: 72% for Al₂O₃. These checks, and any counts of repeated searches, are from calculations in our DFT code, another code. On our DFT code's structures for 81 cases, VASP's barriers and energies differed from that code's by a mean 0.016 eV in r²SCAN+rVV10 (1.4% of their mean size), by 0.009 eV or less in HSE06-D3(BJ) and RPBE (under 1%), and by 0.031 eV in rev-vdW-DF2 (3%). In the 38 quickest of 64 cases that were repeated whole, r²SCAN+rVV10's values differed by a median 0.013 eV (1%). But three of those searches ended with another path or site, and had values up to fourfold, or 1.5 eV, apart.", "In 97 random steps of this kind, searched with one potential, a second search with twice the tries found a path more than 0.1 eV lower, or one with no barrier, in 16, where barriers averaged 0.9 eV. Three slower ones hadn't ended, and neither search can find a mechanism that wasn't among its routes.", "In our DFT code, a finer k-mesh moved barriers and reaction energies by under 0.01 eV on average (under 1%), and by 0.17 eV at most.", "Energies are electronic ones, extrapolated to no smearing, with no zero-point, thermal or entropy terms and no spin–orbit coupling. They hold for this slab and coverage, and the slab's size wasn't varied for this case."], "doubts": ["Some of these results are doubtful; see the notes after them."], "reacting_bonds": {"site_and_mechanism": "at an OH bonded to one Si, with that group's own hydrogen", "bonds_to_form": ["H93–N119", "Zr101–O92"], "bonds_to_break": ["O92–H93"], "bonds_free_to_break_or_stay": ["Zr101–N119"]}, "outcome": "One saddle was found on the path. The path's largest rise is from the path's end to the products apart.", "values": [{"quantity": "barrier", "definition": "The energy of the saddle less that of the surface before the step.", "eV": {"r²SCAN+rVV10": 0.08, "HSE06-D3(BJ)": 0.12, "rev-vdW-DF2": 0.08, "RPBE": 0.17, "ωB97M-V on a cluster": 0.2}, "agreement": "The slab's 3 methods with dispersion span 0.04 eV.", "zero_point_term_to_add_eV": {"r²SCAN+rVV10": -0.1}}, {"quantity": "reverse barrier", "definition": "The energy of the saddle less that of the path's end.", "eV": {"r²SCAN+rVV10": 0.66, "HSE06-D3(BJ)": 0.62, "rev-vdW-DF2": 0.62, "RPBE": 0.52, "ωB97M-V on a cluster": 0.85}, "agreement": "The slab's 3 methods with dispersion span 0.04 eV, or 6% of r²SCAN+rVV10's value.", "zero_point_term_to_add_eV": {"r²SCAN+rVV10": -0.18}}, {"quantity": "largest rise", "definition": "Each method's own largest rise from one state to a later one, between the reactants and the products, among the states that it calculated. In r²SCAN+rVV10 it's from the path's end to the products apart.", "eV": {"r²SCAN+rVV10": 0.51, "HSE06-D3(BJ)": 0.42, "rev-vdW-DF2": 0.44, "RPBE": 0.17, "ωB97M-V on a cluster": 0.5}, "agreement": "The slab's 3 methods with dispersion span 0.09 eV, or 18% of r²SCAN+rVV10's value.", "zero_point_term_to_add_eV": {"r²SCAN+rVV10": -0.08}}, {"quantity": "reaction energy", "definition": "The energy of the products apart less that of the surface before the step. It's negative where the step releases energy. The surface after was relaxed from this path's end, and may not be in its lowest form.", "eV": {"r²SCAN+rVV10": -0.07, "HSE06-D3(BJ)": -0.09, "rev-vdW-DF2": -0.1, "RPBE": -1.11, "ωB97M-V on a cluster": -0.16}, "agreement": "The slab's 3 methods with dispersion agree on the sign, and span 0.03 eV. RPBE, without dispersion, has the same sign as r²SCAN+rVV10.", "zero_point_term_to_add_eV": {"r²SCAN+rVV10": 0.0}}, {"quantity": "reaction energy to the lowest product found", "definition": "The same equation's energy, to the lowest product of a separate search over sites and conformers, which a learned potential proposed and DFT relaxed. No path to that product was calculated. This case's series take this value. Its route or site, before it relaxed: at an OH bonded to one Si, with that group's own hydrogen. In it O92 is bonded to Si71 and Zr101; Zr101 is bonded to N104, N119, O92, O100 and C103. It's the lower of the two in r²SCAN+rVV10, but in RPBE the product of the plain reaction energy lies lower.", "eV": {"r²SCAN+rVV10": -0.16, "HSE06-D3(BJ)": -0.21, "rev-vdW-DF2": -0.2, "RPBE": -1.05}, "agreement": "The slab's 3 methods with dispersion agree on the sign, and span 0.05 eV, or 31% of r²SCAN+rVV10's value. RPBE, without dispersion, has the same sign as r²SCAN+rVV10."}, {"quantity": "reaction energy before anything leaves", "definition": "The energy of the path's end less that of the surface before the step.", "eV": {"r²SCAN+rVV10": -0.58, "HSE06-D3(BJ)": -0.51, "rev-vdW-DF2": -0.55, "RPBE": -0.34, "ωB97M-V on a cluster": -0.65}, "agreement": "The slab's 3 methods with dispersion agree on the sign, and span 0.07 eV, or 12% of r²SCAN+rVV10's value. RPBE, without dispersion, has the same sign as r²SCAN+rVV10.", "zero_point_term_to_add_eV": {"r²SCAN+rVV10": 0.08}}, {"quantity": "desorption energy of what leaves", "definition": "The energy of the products apart less that of the path's end. It includes the surface's relaxation afterwards, and no barrier to it was searched for.", "eV": {"r²SCAN+rVV10": 0.51, "HSE06-D3(BJ)": 0.42, "rev-vdW-DF2": 0.44, "RPBE": -0.76, "ωB97M-V on a cluster": 0.5}, "agreement": "The slab's 3 methods with dispersion agree on the sign, and span 0.09 eV, or 18% of r²SCAN+rVV10's value. RPBE, without dispersion, has the opposite sign to r²SCAN+rVV10.", "zero_point_term_to_add_eV": {"r²SCAN+rVV10": -0.08}}], "rate_constants": {"about": "log₁₀ of rates in s⁻¹ over one saddle at one site, by harmonic transition-state theory. Each takes its method's energies, and r²SCAN+rVV10's quantum vibrations of the atoms that the zero-point terms cover, with those under 50 cm⁻¹ raised to that. The spread is that of the methods with dispersion. It isn't the whole error, since tunnelling, other paths, anharmonic motion and the other atoms' entropy are left out. None is given where a barrier is too low for the theory, or from a molecule that the method binds by under 3kT. They haven't been checked against measurements, and aren't rates of growth or etching.", "tables": [{"of": "From the surface before the step over the saddle. Another stretch of the step rises by more than this barrier, so the whole step can be slower.", "rates": [{"celsius": 100, "log10_per_second": {"r²SCAN+rVV10": null, "HSE06-D3(BJ)": null, "rev-vdW-DF2": null, "RPBE": null, "ωB97M-V on a cluster": 11.8}}]}, {"of": "Backwards from the path's end over the saddle. The molecule can desorb instead, so this doesn't rank gases by how readily they react.", "rates": [{"celsius": 100, "log10_per_second": {"r²SCAN+rVV10": 6.3, "HSE06-D3(BJ)": 6.7, "rev-vdW-DF2": 6.7, "RPBE": null, "ωB97M-V on a cluster": 3.7}, "spread_in_decades": 3.0}, {"celsius": 200, "log10_per_second": {"r²SCAN+rVV10": 7.7, "HSE06-D3(BJ)": 8.1, "rev-vdW-DF2": 8.1, "RPBE": null, "ωB97M-V on a cluster": 5.7}, "spread_in_decades": 2.4}, {"celsius": 300, "log10_per_second": {"r²SCAN+rVV10": 8.7, "HSE06-D3(BJ)": 9.0, "rev-vdW-DF2": 9.0, "RPBE": null, "ωB97M-V on a cluster": 7.0}, "spread_in_decades": 2.0}, {"celsius": 400, "log10_per_second": {"r²SCAN+rVV10": 9.3, "HSE06-D3(BJ)": 9.6, "rev-vdW-DF2": 9.6, "RPBE": null, "ωB97M-V on a cluster": 7.9}, "spread_in_decades": 1.7}]}]}, "notes": ["HSE06-D3(BJ)'s exact exchange is on VASP's coarser grid (PRECFOCK = Fast). "], "states": {"about": "All of these are r²SCAN+rVV10's, unless a key names another method. An atom's number is its place in the cell, and a bonded neighbour is any atom within about 1.3 times the sum of the covalent radii, which at a saddle can be a mere contact. Energies count from the surface before the step, with any arriving gas far away. An imaginary wavenumber is from DFT's curvature along a direction that the optimiser's model gave, so its size is roughly a lower limit. A slab's gap and edges are those of the whole thin slab at its k-points, surface states and underside included, so they aren't the material's own. Where a molecule has no bound empty level, its LUMO is a state of its box. The dipole is the whole cell's, and is positive where its positive end is on top. Bader's charges are from VASP's smooth valence density, in basins that critic2 found, and in tests lay up to 0.23 e from those of our DFT code (about 6% of Si's, and 10% of H's). ", "in_order": [{"state": "the surface before the step", "is": "a minimum", "energy_eV": 0.0, "lengths_Å": {"H93–N119": 1.91, "Zr101–O92": 4.04, "O92–H93": 0.98, "Zr101–N119": 2.07}, "bonded_neighbours_Å": {"O92": "H93 0.98, Si71 1.60", "H93": "O92 0.98", "Zr101": "N104 2.02, N134 2.03, N119 2.07, O100 2.09, C118 2.83, C135 2.83, C105 2.87", "N119": "C120 1.46, C118 1.47, Zr101 2.07"}, "bader_charges_e": {"O92": -1.55, "H93": 0.72, "Zr101": 2.36, "N119": -1.3}, "gap_eV": {"r²SCAN+rVV10": 3.85, "HSE06-D3(BJ)": 4.68}, "band_edges_from_the_vacuum_eV": {"r²SCAN+rVV10": {"highest_filled": -5.22, "lowest_empty": -1.37}, "HSE06-D3(BJ)": {"highest_filled": -5.84, "lowest_empty": -1.16}}, "dipole_e_Å": -0.05}, {"state": "the path's start", "is": "a minimum", "energy_eV": -0.01, "lengths_Å": {"H93–N119": 1.75, "Zr101–O92": 3.72, "O92–H93": 1.0, "Zr101–N119": 2.09}}, {"state": "the saddle", "is": "a saddle", "energy_eV": 0.08, "lengths_Å": {"H93–N119": 1.32, "Zr101–O92": 3.28, "O92–H93": 1.18, "Zr101–N119": 2.17}, "angles_deg": {"O92–H93–N119": 173, "Zr101–N119–H93": 93, "H93–O92–Zr101": 45, "N119–Zr101–O92": 49}, "imaginary_wavenumber_per_cm": 564, "bonded_neighbours_Å": {"O92": "H93 1.18, Si71 1.58", "H93": "O92 1.18, N119 1.32", "Zr101": "N104 2.02, N134 2.02, N119 2.17, O100 2.03", "N119": "H93 1.32, C120 1.47, C118 1.48, Zr101 2.17"}, "bader_charges_e": {"O92": -1.52, "H93": 0.59, "Zr101": 2.39, "N119": -1.28}, "gap_eV": {"r²SCAN+rVV10": 3.93, "HSE06-D3(BJ)": 4.89}, "dipole_e_Å": 0.17}, {"state": "the path's end", "is": "a minimum", "energy_eV": -0.58, "lengths_Å": {"H93–N119": 1.02, "Zr101–O92": 2.21, "O92–H93": 2.07, "Zr101–N119": 2.39}, "bonded_neighbours_Å": {"O92": "Si71 1.59, Zr101 2.21", "H93": "N119 1.02", "Zr101": "N134 2.02, N104 2.07, N119 2.39, O100 2.06, O92 2.21, C135 2.87", "N119": "H93 1.02, C120 1.48, C118 1.49, Zr101 2.39"}, "bader_charges_e": {"O92": -1.54, "H93": 0.46, "Zr101": 2.47, "N119": -1.21}, "gap_eV": {"r²SCAN+rVV10": 3.45, "HSE06-D3(BJ)": 4.28}, "dipole_e_Å": 0.04}, {"state": "the surface after the step", "is": "a minimum", "lengths_Å": {"Zr101–O92": 2.04}, "bonded_neighbours_Å": {"O92": "Si71 1.60, Zr101 2.04", "Zr101": "N134 2.01, N104 2.01, O92 2.04, O100 2.06, C135 2.78, C103 2.84"}, "bader_charges_e": {"O92": -1.5, "Zr101": 2.44}, "gap_eV": {"r²SCAN+rVV10": 3.91, "HSE06-D3(BJ)": 4.78}, "band_edges_from_the_vacuum_eV": {"r²SCAN+rVV10": {"highest_filled": -5.35, "lowest_empty": -1.44}, "HSE06-D3(BJ)": {"highest_filled": -5.99, "lowest_empty": -1.21}}, "dipole_e_Å": -0.05}, {"state": "the leaving gas", "is": "a molecule of C₄H₁₁N", "lengths_Å": {"H93–N119": 1.02}, "bonded_neighbours_Å": {"H93": "N119 1.02", "N119": "H93 1.02, C120 1.46, C118 1.46"}, "bader_charges_e": {"H93": 0.4, "N119": -1.16}, "homo_lumo_gap_eV": {"r²SCAN+rVV10": 5.1, "HSE06-D3(BJ)": 5.56}}]}, "structures": {"about": "Positions in Å of the reacting groups and the atoms that hold them, with the vacuum along +z. The slab is periodic in its plane, so two bonded atoms may be printed a cell apart. The minima and saddles are r²SCAN+rVV10's.", "the path's start": "Si71 10.31 0.70 14.51; O92 11.17 0.78 15.85; H93 11.86 1.47 16.11; O100 11.25 5.26 15.80; Zr101 12.00 4.10 17.30; C103 14.26 5.82 17.73; N104 13.24 5.15 18.52; C117 15.23 2.98 15.18; C118 13.78 2.51 15.25; N119 13.17 2.52 16.58; C120 13.96 1.82 17.61; C121 14.18 0.34 17.32; H122 15.34 3.98 15.60; H123 15.90 2.31 15.72; H124 15.56 3.01 14.14; H125 13.72 1.49 14.83; H126 13.15 3.14 14.60; H127 13.44 1.93 18.57; H128 14.93 2.32 17.74; H129 14.79 0.21 16.42; H130 14.72 -0.12 18.15; H131 13.24 -0.18 17.17; N134 10.51 3.39 18.49; C135 10.49 1.99 18.94", "the saddle": "Si71 10.31 0.76 14.57; O92 11.11 1.00 15.91; H93 12.11 1.54 16.21; O100 11.25 5.20 15.77; Zr101 11.87 3.92 17.21; C103 14.10 5.69 17.76; N104 13.07 4.93 18.48; C117 15.23 2.98 15.30; C118 13.82 2.43 15.26; N119 13.14 2.29 16.57; C120 13.94 1.57 17.58; C121 14.28 0.14 17.18; H122 15.29 3.95 15.81; H123 15.93 2.30 15.79; H124 15.59 3.12 14.27; H125 13.82 1.45 14.76; H126 13.18 3.07 14.64; H127 13.37 1.56 18.51; H128 14.86 2.13 17.79; H129 14.95 0.12 16.32; H130 14.78 -0.38 18.00; H131 13.37 -0.41 16.92; N134 10.35 3.41 18.43; C135 10.39 2.03 18.93", "the path's end": "Si71 10.34 0.98 14.61; O92 11.20 1.51 15.83; H93 13.11 1.12 16.52; O100 11.30 4.96 15.68; Zr101 11.75 3.36 16.90; C103 13.83 5.33 17.81; N104 12.83 4.40 18.34; C117 15.38 3.25 15.29; C118 14.35 2.15 15.33; N119 13.68 1.96 16.65; C120 14.60 1.72 17.78; C121 15.57 0.57 17.56; H122 14.95 4.24 15.51; H123 16.21 3.08 15.98; H124 15.80 3.30 14.28; H125 14.82 1.21 15.03; H126 13.55 2.34 14.61; H127 13.97 1.53 18.66; H128 15.14 2.65 17.98; H129 16.29 0.78 16.77; H130 16.13 0.38 18.48; H131 15.04 -0.35 17.29; N134 10.24 3.04 18.20; C135 10.31 1.68 18.73"}, "notes_on_the_results": {"doubts": ["The step draws O100 and O92, which are to hold Zr101, from 4.5 to 3.6 Å apart. Its energies include any strain of that, and may be far lower at a closer pair."]}, "run_times": ["search for the lowest product with the learned potential PET-MAD and D3(BJ), 2 runs (146 to 162 atoms): 1,027 to 1,406 s each on 16 vCPUs (AMD EPYC).", "first guesses at the step's saddles with the learned potential PET-MAD and D3(BJ), 2 runs (146 to 162 atoms): 975 to 1,212 s each on 16 vCPUs (AMD EPYC).", "relaxations with a learned potential, and not DFT, 2 runs (130 to 146 atoms): 29 to 101 s each on one shared H100.", "checks of the proposed structures with the learned potential PET-MAD and D3(BJ), 3 runs (146 to 162 atoms): 186 to 433 s each on 8 vCPUs (AMD EPYC).", "search for the step's paths with the learned potential PET-MAD and D3(BJ) (146 atoms): 5,064 s on 16 vCPUs (AMD EPYC).", "searches for saddles and their ends with a learned potential, and not DFT, 3 runs (146 atoms): 17 to 250 s each on one shared H100.", "single points of a molecule or a capped cluster in HSE06-D3(BJ), ωB97M-V, r²SCAN+rVV10, in a triple-zeta basis, in PySCF, 4 runs (32 to 48 atoms): 300 to 697 s each on 16 vCPUs (AMD EPYC).", "single points of a molecule or a capped cluster in HSE06-D3(BJ), ωB97M-V, r²SCAN+rVV10, in a triple-zeta basis, in PySCF (16 atoms): 56 s on 8 vCPUs (AMD EPYC)."]}